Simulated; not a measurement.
{"formula": "YbS", "space_group": "Fm-3m", "property": "the elastic constants, and the bulk, shear and Young's moduli", "method": {"name": "small strains, starting from the crystal as relaxed in PBE+D3", "program": "our DFT code", "run_in": "PBE+D3", "as_run": ["Our DFT code strained the relaxed crystal, in PBE+D3."], "in_general": "The cell is strained slightly along each independent direction, its atoms are relaxed, and the elastic constants are read from the stresses, in the ground state's own method and magnetic order. The moduli are Hill's means for a dense polycrystal at 0 K. They say how a perfect crystal gives at first, and nothing of when it yields or breaks. Our DFT code, VASP or ABINIT gives the forces and stresses, and our own scripts fit the constants to them. Outside our DFT code they also relax the atoms, and they correct VASP's stress for its cutoff."}, "notes": ["Our DFT code strained the relaxed crystal, in PBE+D3."], "values": {"bulk_modulus_in_GPa": 69, "shear_modulus_in_GPa": 56, "Young's_modulus_in_GPa": 132}, "structure": {"cell": {"a": 5.491}, "sites": [["Yb", "4a", 0, 0, 0], ["S", "4b", 0.5, 0.5, 0.5]], "relaxed_in": "PBE+D3", "starting_structure": "a measured one from the Crystallography Open Database"}, "notes_on_the_results": {"notes": ["Elastic constants in GPa (atoms relaxed under strains of about 2%): C₁₁ = 193, C₁₂ = 7.0, C₄₄ = 39.5.", "A polycrystal, by Hill's mean: bulk modulus 68.9 GPa, shear modulus 56.1 GPa, Young's modulus 132 GPa, Poisson's ratio 0.18."]}, "run_times": {"this_calculation": ["Our DFT code, PBE+D3 relaxation in a fixed cell for the elastic constants, 2 runs (2 atoms, 21×21×21 k-mesh, 1 step): 5 to 9 s each on 16 vCPUs (Intel Xeon)."]}}